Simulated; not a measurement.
{"formula": "KCa2AtO6", "space_group": "R3", "property": "electric field gradients and quadrupole couplings", "method": {"name": "r²SCAN", "program": "dft", "known_error": "In our tests on 74 crystals, 83 quadrupole couplings of various elements lay typically 10% from the measured ones, and within 25% four times in five, though small ones can be far off."}, "notes": ["The gradients are for atoms at rest. Vzz is the tensor's principal value of largest size. A coupling is the size of eQVzz/h, for the isotope's tabulated quadrupole moment Q (Stone, IAEA, INDC(NDS)-0833, 2021). A site's number counts its element's sites in the structure's order.", "Spin–orbit coupling is left out, which can move the gradients at and beside At. In our tests it moved some heavy elements' by next to nothing, and Bi's in Bi₂Se₃ by over half.", "We haven't compared a gradient at At with measurement, so the known error doesn't cover it.", "The remaining notes are on the crystal's structure and ground state.", "Nearly all the compounds of At from which the hull is built are copies of like elements' compounds, so a missing competing phase is likelier than usual.", "Spin–orbit coupling, left out unless a result names it, is strong in At. In our r²SCAN tests it raised four astatides' formation energies by 0.2 eV per At atom, lowered KAtF₄'s by as much, and narrowed the astatides' gaps by up to 0.9 eV.", "The gap in r²SCAN is typically 20 to 30% too narrow, by our tests."], "structure": {"cell": {"a": 5.893, "c": 15.731}, "sites": [["K", "3a", 0, 0, 0], ["Ca", "3a", 0, 0, 0.2135], ["Ca", "3a", 0, 0, 0.7288], ["At", "3a", 0, 0, 0.526], ["O", "9b", 0.0474, 0.3726, 0.1257], ["O", "9b", 0.0912, 0.7035, 0.2731]], "relaxed_in": "r²SCAN", "starting_structure": "a guess, made by putting other elements into another crystal's structure, with its cell estimated from like compounds, by learned potentials and a fit to DFT's volumes"}, "values": {"sites": {"K": {"Vzz_1e21_V_per_m2": 2.27, "asymmetry": 0.0, "Vzz_axis": "along c", "isotope": "39K", "quadrupole_coupling_size_MHz": 3.31, "highest_NQR_line_MHz": 1.65}, "Ca1": {"Vzz_1e21_V_per_m2": 4.01, "asymmetry": 0.0, "isotope": "43Ca", "quadrupole_coupling_size_MHz": 3.95, "highest_NQR_line_MHz": 0.847}, "Ca2": {"Vzz_1e21_V_per_m2": -0.55, "asymmetry": 0.0, "isotope": "43Ca", "quadrupole_coupling_size_MHz": 0.548, "highest_NQR_line_MHz": 0.117}, "At": {"Vzz_1e21_V_per_m2": -0.46, "asymmetry": 0.0}, "O1": {"Vzz_1e21_V_per_m2": 15.0, "asymmetry": 0.12, "isotope": "17O", "quadrupole_coupling_size_MHz": 9.26, "highest_NQR_line_MHz": 2.77}, "O2": {"Vzz_1e21_V_per_m2": 14.0, "asymmetry": 0.16, "isotope": "17O", "quadrupole_coupling_size_MHz": 8.68, "highest_NQR_line_MHz": 2.59}}}, "ground_state": {"method": "r²SCAN", "program": "dft", "energy_above_hull_meV_per_atom": 39, "magnetic_order": "none"}, "run_times": {"this_property": ["r²SCAN single point with electric field gradients (10 atoms, 320 k-points): 36 s on 4 vCPUs (Intel Xeon)."]}}